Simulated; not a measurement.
{"formula": "Y6Ge3S14", "space_group": "P3", "property": "orbital make-up of the electronic states", "method": {"name": "r²SCAN, with Löwdin's projections of the states", "program": "our DFT code", "known_error": "In our tests on 61 crystals, our DFT code and VASP agreed within 0.05 eV on a centre and 1 point on a share nine times in ten, but another choice of orbitals often changes a share by 10 to 60% of itself, and typically moves a centre by 0.1 eV, or by 0.3 for an early metal's d and 0.7 for a metal's p."}, "notes": ["Our DFT code projects the states on free atoms' orbitals, made orthogonal by Löwdin's method, and our own script averages over energy, so counts and shares are approximate.", "A shell's centre is the mean energy of the middle 80% of its filled states, over all its element's atoms, and its marks are the means around their 10% and 90% points. Its count includes its share of the bonds, so a formally empty shell has one too.", "Energies are from the valence-band top, and states are counted down to −17 eV. A shell may have gaps between its marks, so its centre is a mean and needn't be a level. Weight in a distant band can pull a mark far out, and the centre too.", "The shares of the highest filled and the lowest empty state are means over any states that are degenerate with them. Those within 0.3 eV can differ, since a flatter band nearby can outweigh that state.", "The rest of the states lies in shells that aren't named, such as most elements' outer s, or in no orbital, as between the atoms. Most metals' empty p shells aren't projected on, so their neighbours' counts and shares take in part of that weight.", "The d shell of Y is wide enough to take in part of the neighbours' states, so its weight in the filled states can be too high.", "The remaining notes are on the crystal's structure and ground state.", "The gap in r²SCAN is typically 20 to 30% too narrow, by our tests."], "structure": {"cell": {"a": 9.822, "c": 5.906}, "sites": [["Y", "3d", 0.0256, 0.4714, 0], ["Y", "3d", 0.3034, 0.193, 0.5149], ["Ge", "1a", 0, 0, 0.0908], ["Ge", "1b", "1/3", "2/3", 0.5789], ["Ge", "1c", "2/3", "1/3", 0.2234], ["S", "1a", 0, 0, 0.7177], ["S", "1b", "1/3", "2/3", 0.2072], ["S", "3d", 0.0896, 0.2351, 0.2494], ["S", "3d", 0.1889, 0.7569, 0.7404], ["S", "3d", 0.4047, 0.2293, 0.9513], ["S", "3d", 0.515, 0.0786, 0.4466]], "relaxed_in": "r²SCAN", "starting_structure": "a calculated one from the Alexandria database"}, "values": {"filled_shells": {"Y 4d": {"electrons_per_atom": 1.7, "centre_eV": null, "lower_mark_eV": null, "upper_mark_eV": -1.8}, "Ge 4s": {"electrons_per_atom": 1.4, "centre_eV": -8.94, "lower_mark_eV": -15.0, "upper_mark_eV": -0.8}, "Ge 4p": {"electrons_per_atom": 2.1, "centre_eV": null, "lower_mark_eV": null, "upper_mark_eV": -3.0}, "S 3p": {"electrons_per_atom": 4.7, "centre_eV": -3.14, "lower_mark_eV": -5.5, "upper_mark_eV": -1.5}}, "shares_within_0.3_eV_of_the_valence_band_top_percent": {"S 3p": 56, "Ge 4s": 28, "Y 4d": 10, "Ge 4p": 2, "the rest": 5}, "shares_within_0.3_eV_of_the_conduction_band_bottom_percent": {"Y 4d": 36, "S 3p": 30, "Ge 4s": 20, "Ge 4p": 3, "the rest": 11}, "shares_of_the_highest_filled_state_percent": {"S 3p": 57, "Ge 4s": 28, "Y 4d": 11, "Ge 4p": 1, "the rest": 4}, "shares_of_the_lowest_empty_state_percent": {"S 3p": 32, "Ge 4s": 25, "Y 4d": 25, "Ge 4p": 4, "the rest": 15}}, "ground_state": {"method": "r²SCAN", "program": "our DFT code", "energy_above_hull_meV_per_atom": 27, "magnetic_order": "none"}, "notes_on_the_results": {"notes": ["Part of Y 4d lies far down, among the s bands, which pull its lower mark down to −12.6 eV, and can pull its centre too, which comes out at −4.34 eV, so neither is given as a value.", "Part of Ge 4p lies far down, among the s bands, which pull its lower mark down to −13.4 eV, and can pull its centre too, which comes out at −6.82 eV, so neither is given as a value."]}, "run_times": {"this_property": ["Our DFT code, r²SCAN single point with density of states (23 atoms, 45 k-points, 490-point k-mesh for the density of states): 1.8 min on 16 vCPUs (AMD EPYC)."]}}